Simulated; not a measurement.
{"formula": "Rb2LaBiSe4", "space_group": "P2/m", "property": "spin–orbit splittings at the band edges", "method": {"name": "r²SCAN with spin–orbit coupling", "program": "dft", "known_error": "In our tests on 11 semiconductors with no atom heavier than tellurium, r²SCAN's split-off energies were typically 5% under the measured ones (in Carrier and Wei, arXiv:cond-mat/0403409), while its gaps are usually too narrow, and its spin splittings have had only one test against measurement (Sakano et al., arXiv:1205.3005)."}, "notes": ["The bands, and so the gap, were made self-consistent with spin–orbit coupling, with no atom moved.", "The crystal has an inversion, which with time reversal keeps every level twofold, so no band's spins are split.", "Coordinates of k are in the reciprocal axes of the conventional cell.", "The remaining notes are on the crystal's structure and ground state.", "Without spin–orbit coupling, the gap in r²SCAN+rVV10 of a compound of Pb, Bi or Po can be far wider than the real one, as it is in PbTe and Bi₂Te₃.", "With spin–orbit coupling a gap in r²SCAN+rVV10 is usually too narrow, so it needn't be nearer the real one than the gap without."], "values": {"r²SCAN_gap_without_the_coupling_eV": 2.1, "r²SCAN_gap_with_the_coupling_eV": 1.66, "valence_top_at": "zone-boundary point k = (0, 0.5, 0.5)", "conduction_bottom_at": "zone-boundary point k = (0, 0, 0.5)", "valence_spin_splitting_meV": 0, "valence_spin_splitting_coefficient_α_eV_Å": 0, "conduction_spin_splitting_meV": 0, "conduction_spin_splitting_coefficient_α_eV_Å": 0}, "structure": {"cell": {"a": 7.557, "b": 4.369, "c": 8.3, "beta": 107.7}, "sites": [["Rb", "1a", 0, 0, 0], ["Rb", "1e", 0.5, 0.5, 0], ["La", "1f", 0, 0.5, 0.5], ["Bi", "1g", 0.5, 0, 0.5], ["Se", "2m", 0.2393, 0, 0.7057], ["Se", "2n", 0.269, 0.5, 0.295]], "relaxed_in": "r²SCAN+rVV10", "starting_structure": "a calculated one from the Alexandria database"}, "ground_state": {"method": "r²SCAN+rVV10", "program": "dft", "energy_above_hull_meV_per_atom": 3, "magnetic_order": "none"}, "notes_on_the_results": {"notes": ["Without the coupling, neither edge is a threefold level that lies clear of the other bands, so no split-off energy is given."]}, "run_times": {"this_property": ["r²SCAN single point, 2 runs (8 atoms): 10 s (36 k-points) and 28 s (144 k-points) on 4 vCPUs (Intel Xeon).", "r²SCAN single point with band energies, 2 runs (8 atoms, 36 k-points): 20 s (bands at 98 k-points) and 28 s (bands at 53 k-points) on 4 vCPUs (Intel Xeon).", "r²SCAN+SOC single point with band energies (8 atoms, 36 k-points, with a search for the band edges over many further k-points): 16 s on 16 vCPUs (Intel Xeon).", "Together these used 10 vCPU-minutes."]}}